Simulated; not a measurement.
{"formula": "TlAlIrO6", "space_group": "P-31c", "property": "magnetic ground state among collinear orders", "method": {"name": "r²SCAN", "program": "dft", "known_error": "On insulators without a U in our tests, it told rightly whether a magnet has a net moment or is an antiferromagnet in 124 of 135, missed measured ordered moments by 0.4 μB on average, and gave an order to 9 of 22 that really have none. Its competing phases and elements may have used any of our builds. Put on one zero, their energies agreed within 0.13 meV per atom in nine of ten, but about one magnetic run in fifty ended in another state."}, "notes": ["The moments are spins alone, and a site's is that within a sphere whose radius is about 0.4 of its atom's shortest bond. That holds only a third to three quarters of a 4d or 5d ion's spin.", "The values with spin–orbit coupling rest on a further run, with no atom moved and the spins started along c. All the others leave it out.", "The magnetic orders were compared without spin–orbit coupling, which is strong on Ir, and can change which is lowest."], "caution": "Some of these results are doubtful; see the notes after them.", "values": {"magnetic_order": "antiferromagnetic", "kind_of_order_is_decided_in_this_method": false, "net_moment_μB_per_formula_unit": 0.0, "site_moments_μB": {"Ir": [1.0, -1.0], "O": [0.16, -0.16, 0.13, -0.13]}, "with_spin_orbit": {"sizes_of_spin_moments_μB": {"Ir": 0.92, "O": 0.14}}, "without_it_on_the_same_k_points": {"sizes_of_spin_moments_μB": {"Ir": 1.0, "O": 0.15}}, "list_of_orders": [{"order": "the ground state's order (spins opposed in 2/3 of the Ir–Ir pairs at 5.04 Å and 2/3 at 5.54 Å)", "energy_meV_per_magnetic_atom": -116}, {"order": "spins opposed in 2/3 of the Ir–Ir pairs at 5.04 Å and half at 5.54 Å", "energy_meV_per_magnetic_atom": -112}, {"order": "spins opposed in 2/3 of the Ir–Ir pairs at 5.04 Å and 1/3 at 5.54 Å", "energy_meV_per_magnetic_atom": -107}, {"order": "spins opposed in none of the Ir–Ir pairs at 5.04 Å and all at 5.54 Å", "energy_meV_per_magnetic_atom": -31}, {"order": "parallel spins", "energy_meV_per_magnetic_atom": 0}]}, "structure": {"cell": {"a": 5.042, "c": 9.408}, "sites": [["Tl", "2b", 0, 0, 0], ["Al", "2c", "1/3", "2/3", 0.25], ["Ir", "2d", "2/3", "1/3", 0.25], ["O", "12i", 0.0045, 0.3698, 0.1402]], "relaxed_in": "r²SCAN", "starting_structure": "a calculated one from the Alexandria database"}, "ground_state": {"method": "r²SCAN", "program": "dft", "energy_above_hull_meV_per_atom": 62}, "notes_on_the_results": {"notes": ["By their coarse meshes of k-points, the list's energies can be several meV off.", "The magnetic order is undecided, since the states that were compared may fill their orbitals differently. The values are for the one that ends lowest. Spins are opposed in 2/3 of the Ir–Ir pairs at 5.04 Å and in 2/3 at 5.53 Å. The spins form alternating (110) layers, 2.5 Å apart.", "This is the lowest state found from nine collinear starts. The list's distances and energies, per Ir, are from rougher runs with fewer k-points, on the structure relaxed from parallel spins. With the two compared states relaxed and with the full k-points, this state lies 118 meV per Ir below parallel spins. The list leaves out further states, from −13.1 up. In the list, the state at 0 is a metal.", "The starting structure's symmetry leaves electrons in a partly filled degenerate level, which this order's lower symmetry splits. Parallel spins weren't found with it split alike, so the difference between the two isn't a coupling of spins alone.", "The ground state's band edges weren't searched for again with spin–orbit coupling, so its gap with that may be too wide.", "Without a U, the gap in r²SCAN of a compound with moments on an open d shell can be several times too narrow."]}}